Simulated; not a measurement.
{"fragment": "CH3C(CH3)N", "formula": "C3H6N", "face": "CoSi₂(111)", "about": "Part of a network of reactions for the thermal atomic layer deposition of CoSi2 on itself. The slab was cut from the crystal at rev-vdW-DF2's lattice (a = 5.349 Å), and is 10.7 Å thick, with its lowest 50% of atoms held and Si outermost. In rev-vdW-DF2 it had the lowest surface energy of 18 endings of 9 low-index faces that aren't polar, each in its smallest cell, at chemical potentials midway between those of the film's equilibria with its two neighbouring solids. In rev-vdW-DF2's tests of this slab with Cl, CO and an adatom, a finer k-mesh than the energies' moved an energy of adsorption by up to 0.02 eV (1.6%), a wider cell (where the site was the same) by 0.01 eV (1.2%), and more held layers by 0.09 eV (7.5%), where the percentages are of those energies' mean size.", "method": "Plane-wave PAW DFT. rev-vdW-DF2 made the structures and vibrations, from starts that learned potentials proposed, and r²SCAN+rVV10, optB88-vdW and RPBE are single points on those structures. optB88-vdW is close kin to rev-vdW-DF2, so their agreement shows little, and RPBE has no dispersion, so it binds large fragments too weakly. A star marks what is adsorbed. Each fragment is alone in its cell on a clean face, where a film that grows is crowded and rough. Energies are electronic, with no zero-point energy unless they say so. The slab is Co36Si72, with its lowest 54 atoms held, in a cell of 1.12 nm² by 27.5 Å, with a dipole correction. Its k-mesh is 2×2 shifted for structures and 3×3 shifted for energies, which are extrapolated from a Gaussian smearing of 0.2 eV. Each energy had a search for lower electronic states. rev-vdW-DF2's also tested for a magnet, and the other methods have spin only where it found one. Free molecules and solids were relaxed in rev-vdW-DF2 too, in cells and meshes of their own, and each method has one cutoff for them and the slab. Atoms count as bonded within 1.22 times the sum of their covalent radii plus 0.1 Å, and hollows of different stacking aren't told apart. Wavenumbers are with the slab held still, so by the reduced mass the stretch of a bond to one of its atoms is too low, by up to about half where that atom is much the lighter.", "search": "The learned potential PET-MAD relaxed 112 starts, which were made by docking it at random sites. It then tried 64 changes to the lowest. Another learned potential relaxed 144 more starts. DFT relaxed 1 of the proposed structures.", "known_errors": ["Against 9 binding energies of H, O and small molecules on Ru, Rh and Ir, derived from measurements, the mean absolute error was 0.33 eV (29% of the mean size) in rev-vdW-DF2, 0.49 (43%) in r²SCAN+rVV10, 0.33 (29%) in optB88-vdW and 0.29 (25%) in RPBE. In rev-vdW-DF2, all of them were too strong. RPBE's error is mostly that of NH₃ and two alkanes, which it binds too weakly or not at all. In rev-vdW-DF2, 7 differences between them of over 0.2 eV (0.61 on average) were 25% off, and 100% had the right sign. So rev-vdW-DF2 missed our pass mark (0.2 eV and 25%, with differences under 50% off and 85% right in sign). Trends between faces are barely tested. No measured case had a halogen, a precursor or a large ligand, or was on Mo or a compound.", "A random 75 early fragments were searched again, about three times as hard and from another seed. In rev-vdW-DF2 that found a state over 0.1 eV lower (3% of a mean formation energy) in 6 of them, by at most 0.8 eV. The larger ones among them had had about 50 to 65 starts on PET-MAD, where later ones have 112."], "formation_energy_eV": {"reaction": "3 CH4(g) + NH3(g) → CH3C(CH3)N* + 4.5 H2(g)", "rev-vdW-DF2": 1.82, "r²SCAN+rVV10": 2.02, "optB88-vdW": 1.74, "RPBE": 2.96, "range": "1.22 eV, 57% of their mean size (0.28 eV without RPBE)", "signs": "agree"}, "in_rev-vdW-DF2": {"bonded": "N to 1 Co and 1 Si", "bonds_to_the_slab_Å": {"N10–Si(s)": [1.77], "N10–Co(s)": [1.94]}, "own_bonds_Å": {"C1–C5": 1.5, "C5–C6": 1.5, "C5–N10": 1.29}, "bader_charge_e": -0.69, "bader_charges_e": {"C1": 0.01, "C5": 0.68, "C6": 0.02, "N10": -1.55}, "work_function_eV": {"clean": 5.15, "with_it": 4.15}, "d_band_centre_of_the_bonded_atoms_when_clean_eV": -1.26, "largest_move_of_a_slab_atom_Å": 0.19, "wavenumbers_cm-1": "18 44 88 109 114 228 277 290 453 476 637 845 903 912 1053 1069 1218 1345 1350 1402 1408 1422 1424 1620 2929 2935 2981 2988 3031 3032", "structure_Å": "C1 0.00 0.00 3.07; H2 0.34 0.85 3.69; H3 -0.54 -0.69 3.74; H4 -0.69 0.37 2.30; C5 1.18 -0.69 2.45; C6 2.20 -1.27 3.39; H7 2.63 -0.46 4.01; H8 1.72 -1.98 4.08; H9 3.01 -1.77 2.85; N10 1.32 -0.79 1.18; Co(s) 0.47 -0.29 -0.49; Si(s) 2.50 -1.47 0.04"}, "run_times": ["a search for a fragment's poses with the learned potential PET-MAD (118 atoms): 899 s on 16 vCPUs (AMD EPYC).", "relaxations with a learned potential, and not DFT (118 atoms): 31 s on one shared H100.", "rev-vdW-DF2 relaxation of a slab, 2 runs (108 to 118 atoms): 32 to 103 s each on 16 vCPUs (AMD EPYC).", "rev-vdW-DF2 single point on a slab, with a search for lower electronic states, 3 runs (108 to 118 atoms): 19 to 331 s each on 16 vCPUs (AMD EPYC).", "r²SCAN+rVV10 single point on a slab, with a search for lower electronic states, 2 runs (108 to 118 atoms): 115 to 175 s each on 16 vCPUs (AMD EPYC).", "optB88-vdW single point on a slab, with a search for lower electronic states, 2 runs (108 to 118 atoms): 45 to 62 s each on 16 vCPUs (AMD EPYC).", "RPBE single point on a slab, with a search for lower electronic states, 2 runs (108 to 118 atoms): 34 to 36 s each on 16 vCPUs (AMD EPYC).", "rev-vdW-DF2 force constants of an adsorbate by finite differences in the DFT code, 2 runs (118 atoms): 525 to 790 s each on 16 vCPUs (AMD EPYC)."]}